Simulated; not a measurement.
{"formula": "Rb2UO2Cl4·2H2O", "space_group": "P-1", "property": "surface energy and band edges", "of": {"face": "(0 0 1)", "termination": "OH, with ClH at 0.62 Å beneath it as cut"}, "method": {"name": "r²SCAN on a slab, with HSE06 for the band edges that are marked so", "program": "dft", "known_error": "In our tests on ten faces, ionisation energies were on average 0.4 eV off in HSE06 and 0.8 in r²SCAN, and up to 1.1 and 1.7 too low (MgO), and seven faces' affinities 0.3 and 0.4 eV off on average, and up to 0.9 and 1.2; the surface energy is untested."}, "notes": ["The cut breaks 4.8 Rb–Cl (3.45 Å) and 4.8 Rb–O (2.89 Å) bonds per nm², for the two new faces together.", "The slab is bare and stoichiometric. A learned potential (PET-OMat) chose its cut and starting positions, from which r²SCAN relaxed it, with its middle held. A reconstruction may have been missed.", "The remaining notes are on the crystal's structure and ground state.", "Where empty 5f levels set the gap, that in r²SCAN can be far narrower than a hybrid functional's, and we haven't tested it against measurement.", "With spin–orbit coupling a gap in r²SCAN is usually too narrow, so it needn't be nearer the real one than the gap without."], "caution": "Some of these results are doubtful; see the notes after them.", "values": {"surface_energy_J_per_m2": 0.13, "ionisation_energy_eV": 7.72, "electron_affinity_eV": 5.11, "ionisation_energy_hse06_eV": 8.49, "electron_affinity_hse06_eV": 4.22, "gap_at_face_eV": 2.6, "tensile_surface_stress_averaged_over_directions_N_per_m": 0.0, "outer_atoms_move_out_from_slab_middle_A": {"O": 0.04, "H": -0.15}}, "structure": {"cell": {"a": 6.834, "b": 6.916, "c": 7.444, "alpha": 91.94, "beta": 100.98, "gamma": 118.91}, "sites": [["Rb", "2i", 0.4301, 0.7588, 0.2571], ["U", "1a", 0, 0, 0], ["O", "2i", 0.2497, 0.9836, 0.9882], ["O", "2i", 0.2502, 0.7701, 0.5767], ["H", "2i", 0.1017, 0.7586, 0.5691], ["H", "2i", 0.2536, 0.6684, 0.6615], ["Cl", "2i", 0.1692, 0.3831, 0.8588], ["Cl", "2i", 0.2074, 0.2236, 0.3431]], "relaxed_in": "r²SCAN", "starting_structure": "a measured one from the Crystallography Open Database", "slab": {"atoms": 45, "thickness_A": 21.7, "surface_cell": {"a": 6.92, "b": 6.83, "gamma": 61.1}}}, "ground_state": {"method": "r²SCAN", "program": "dft", "energy_above_hull_meV_per_atom": 0, "magnetic_order": "none"}, "notes_on_the_results": {"notes": ["The face is weakly bound and r²SCAN lacks long-range dispersion forces, so its surface energy may be too low.", "The band edges in HSE06 rest on its gap for the crystal, of 4.27 eV. Spin–orbit coupling, which is left out, may narrow this gap, as it does those of UO₃'s forms by 0.4 to 1.0 eV (Wei et al., 2025). Without it, HSE06's gaps for four of those are 0.3 to 1.3 eV wider than the measured ones. A uranyl group also absorbs light from about 2.5 eV (Skrodzki et al., 2018, Sci. Rep. 8, 11629), by an excitation within the group, which a band gap leaves out.", "The values leave out spin–orbit coupling, which takes the crystal's gap from 2.60 to 2.34 eV, and can move both band edges.", "Another cut of this face gives 0.19 J/m²."]}, "run_times": {"this_property": ["The learned potential PET-OMat, first guess at the structure, which DFT may not use (15 atoms): 7 s on 4 vCPUs (AMD EPYC).", "The learned potential PET-OMat, screening and relaxations of candidate slabs, 3 runs (at most 128 atoms): from 99 s (1 face) to 8.5 min (14 faces) on 16 vCPUs, summing to 13 min.", "r²SCAN relaxation in a fixed cell, 8 runs (9 k-points, cell with vacuum): from 23 s (30 atoms, 6 steps) to 59 s (45 atoms, 7 steps) on 16 vCPUs, summing to 4.9 min.", "r²SCAN single point, 8 runs (9 k-points, cell with vacuum): from 10 s (30 atoms) to 24 s (45 atoms) on 16 vCPUs, summing to 2.1 min.", "r²SCAN single point, 7 runs: from 16 s (15 atoms, 36 k-points) to 37 s (30 atoms, 4 k-points, cell with vacuum) on 4 vCPUs (Intel Xeon), summing to 3.0 min.", "r²SCAN single point with band energies, 4 runs (45 atoms, 9 k-points, bands at 20 k-points, cell with vacuum): 20 to 57 s each on 16 vCPUs, summing to 2.7 min.", "r²SCAN single point with band energies, 2 runs (15 atoms, bands at 1 k-point): 15 s (3×3×3 k-mesh) and 22 s (48 k-points) on 4 vCPUs (Intel Xeon).", "HSE06 single point with band energies (15 atoms, 48 k-points, bands at 2 k-points): 2.6 min on 16 vCPUs (AMD EPYC).", "HSE06 single point, 4 runs (30 atoms, 4 k-points, cell with vacuum): 5.4 to 7.7 min each on 16 vCPUs, summing to 26 min.", "Together these used 14 vCPU-hours.", "These runs were for 4 cuts of its faces together."]}}